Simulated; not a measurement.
{"formula": "TlPO4", "space_group": "Cmcm", "property": "pair of antisites", "of": {"defect": "O and P on each other's sites", "ends_as": "another defect, in which an exchanged atom lies far from the site that it was given", "charge": 0}, "method": {"name": "r²SCAN supercell, relaxed in a fixed cell", "program": "dft", "known_error": "It wasn't checked against measurement; in our tests larger cells changed it by up to 0.52 eV, and may change it by more where the two atoms aren't neighbours or leave their sites."}, "notes": ["Two nearby atoms of unlike elements, from among O and P, were exchanged in a supercell of 96 atoms that repeats every 10.9 Å, and all atoms were relaxed in the fixed cell.", "Only the neutral defect was calculated, though in a crystal with a gap a charged one may cost less.", "An element's sites are numbered in the order in which the structure lists them.", "The values leave out spin–orbit coupling.", "The remaining notes are on the crystal's structure and ground state.", "The gap in r²SCAN is typically 20 to 30% too narrow, by our tests."], "values": {"energy_to_exchange_two_nearby_atoms_eV": 10.43}, "structure": {"cell": {"a": 5.441, "b": 8.097, "c": 7.151}, "sites": [["Tl", "4a", 0, 0, 0], ["P", "4c", 0, 0.3546, 0.25], ["O", "8f", 0, 0.2577, 0.0673], ["O", "8g", 0.2335, 0.467, 0.25]], "relaxed_in": "r²SCAN", "starting_structure": "a measured one from the Crystallography Open Database"}, "ground_state": {"method": "r²SCAN", "program": "dft", "energy_above_hull_meV_per_atom": 0, "magnetic_order": "none"}, "notes_on_the_results": {"notes": ["The cheapest pair that stays exchanged is O2–P (1.56 Å), whose exchange takes 10.43 eV.", "The exchanged O ends 1.0 Å from the site that it was given, so the energy is that of what the swap turns into, and not of a plain pair of antisites. The distances that shorten by 0.4 Å or more, to under 3.6 Å, are 1 O–P from 2.54 to 1.49 Å, 2 O–Tl from 3.38 to 2.98 Å, 1 O–O from 3.46 to 2.62 Å, 2 O–O from 3.43 to 2.97 Å, 2 O–O from 3.66 to 3.08 Å and 1 O–O from 4.05 to 3.52 Å. In all, 2 O move by 0.9 to 1.0 Å.", "The crystal's gap in r²SCAN is 1.43 eV, and the swap leaves 2.0 electrons in it, about 0.7 eV above the valence band.", "A learned potential (PET-OMat) finds the crystal itself ready to distort, which may be its own error, so DFT started from the undistorted crystal. Other minima weren't looked for, and one may be lower. Also relaxed: O1–P (3.66 Å), 0.02 eV higher; O1–P (3.87 Å), 6.12 eV higher. O1–P (1.52 Å) doesn't count, since on relaxing one of the two atoms goes back to its own site. But the exchange of O1–P (1.52 Å) then leaves another defect, with an atom of O 1.2 Å from the nearest O site. That takes only about 6.2 eV, on the relaxation's k-points and with no further check, so the crystal may disorder more easily than its swap suggests. The relaxation kept any symmetry that the pair has, which may be all that stops its atoms from going back."]}, "run_times": {"this_property": ["The learned potential PET-OMat, relaxations of a supercell with an antisite pair, 2 runs (96 atoms, 2 defect positions): 95 s to 2.1 min each on 16 vCPUs (AMD EPYC).", "r²SCAN relaxation in a fixed cell, 6 runs (96 atoms, 8 k-points): from 47 s (5 steps) to 3.3 min (26 steps) on 16 vCPUs (Intel Xeon), summing to 11 min.", "r²SCAN single point, 10 runs (96 atoms): from 32 s to 76 s (both of those: 8 k-points, spin-polarised) on 16 vCPUs (Intel Xeon), summing to 9.8 min.", "r²SCAN single point, 2 runs (12 atoms): 5 s (64 k-points) and 7 s (128 k-points) on 4 vCPUs (Intel Xeon).", "Together these used 6.6 vCPU-hours.", "Its runs, timed or not, include those on the perfect crystal."]}}